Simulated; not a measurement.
{"formula": "AgCd2GaS4", "space_group": "Pmn2_1", "property": "a calculation that gave no result", "of": "the paramagnet's gap, local moments and mass enhancement, from its d electrons' repulsion", "method": {"name": "DFT+DMFT, starting from the crystal as relaxed in r²SCAN", "program": "Quantum ESPRESSO 7.5", "settings": {"double_counting": "fixed", "bands": "pbesol", "kelvin": 600, "anion_u": true}, "in_general": "Dynamical mean-field theory solves open d shells' density–density repulsion by quantum Monte Carlo, without magnetic order, spin–orbit coupling or correlations between atoms. It starts from DFT, with a fixed U lowering anions' p levels. U is from linear response (±0.5 eV), and J 70% of the atom's. Gaps are mostly within 1 eV of measurement (Fe₂O₃'s is nearly doubled), γ within about threefold. Some Mott insulators stay metallic. This calculation starts from PBEsol's bands. In our tests its gaps on r²SCAN's and PBEsol's bands differed by up to about 0.8 eV, either way. On r²SCAN's its γ was lower in 9 of 10 metals, typically by 15%, and so further below measurement in 8. On r²SCAN's bands over a third of the high-spin oxides of Mn, Fe and Co didn't settle, and so got no values. On PBEsol's, the fluoride MnF₂'s gap is 2 to 4 eV too narrow. Quantum ESPRESSO gives the bands and U. TRIQS gives the orbitals and lattice sums, and w2dynamics the Monte Carlo, which TRIQS repeats. Our own scripts run the loop, fit the self-energy, and derive gaps, masses and γ."}, "notes": ["Its times may leave out other runs that it had begun."], "structure": {"cell": {"a": 8.178, "b": 6.926, "c": 6.631}, "sites": [["Ag", "2a", 0, 0.1596, 0], ["Cd", "4b", 0.2472, 0.3239, 0.496], ["Ga", "2a", 0, 0.8228, 0.4998], ["S", "2a", 0, 0.1338, 0.6146], ["S", "2a", 0, 0.8201, 0.1557], ["S", "4b", 0.2324, 0.6749, 0.6125]], "relaxed_in": "r²SCAN", "starting_structure": "a measured one from the Crystallography Open Database"}, "notes_on_the_results": {"notes": ["In PBEsol without spin, the d shell of Ag has under 0.25 states in the nearest 1.5 eV of the filled bands or of the empty ones. That is this method's cut-off, so it finds no open shell to correlate."]}, "run_times": {"this_calculation": ["Quantum ESPRESSO, PBEsol ground state with its orbital projections (16 atoms): 62 s on 16 vCPUs (AMD EPYC)."]}}